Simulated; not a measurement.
{"step": "Ru(dmpd)* + O* → Ru(CH3C(CH2)CC(CH2)CH3)* + OH*", "abbreviations": {"dmpd": "2,4-dimethylpentadienyl, C7H11"}, "face": "Ru(10-11)", "about": "Part of a network of reactions for the thermal atomic layer deposition of Ru on itself. The slab was cut from the crystal at rev-vdW-DF2's lattice (a = 2.711, c = 4.276 Å), and is 6.5 Å thick, with its lowest 50% of atoms held. In rev-vdW-DF2 its surface energy is 10% above that of the lowest face that was tried, (0001). In rev-vdW-DF2's tests of this slab with Cl, CO and an adatom, a finer k-mesh than the energies' moved an energy of adsorption by up to 0.02 eV (1.0%), a wider cell (where the site was the same) by 0.008 eV (0.4%), and more held layers by 0.09 eV (4.8%), where the percentages are of those energies' mean size.", "method": "Plane-wave PAW DFT in our DFT code. rev-vdW-DF2 made the structures and vibrations, from starts that learned potentials proposed, and r²SCAN+rVV10, optB88-vdW and RPBE are single points on those structures. optB88-vdW is close kin to rev-vdW-DF2, so their agreement shows little, and RPBE has no dispersion, so it binds large fragments too weakly. A star marks what is adsorbed. Each fragment is alone in its cell on a clean face, where a film that grows is crowded and rough. Energies are electronic, with no zero-point energy unless they say so. The slab is Ru56, with its lowest 28 atoms held, in a cell of 0.93 nm² by 25 Å, with a dipole correction. Its k-mesh is 2×2 shifted for structures and 3×3 for energies, which are extrapolated from a Gaussian smearing of 0.2 eV. Each energy had a search for lower electronic states. rev-vdW-DF2's also tested for a magnet, and the other methods have spin only where it found one. Wavenumbers are with the slab held still, so by the reduced mass the stretch of a bond to one of its atoms is too low, by up to about half where that atom is much the lighter. Reactants and products are each at their lowest found, and apart, from runs that aren't among those timed here. Atoms count as bonded within 1.22 times the sum of their covalent radii plus 0.1 Å, and hollows of different stacking aren't told apart.", "search": "The learned potential PET-MAD began 18 scans and 40 guesses with the bonds half made, and refined the lowest, which it also tried at 24 other places. Another learned potential climbed from 32 copies of the lowest tops. DFT tried 3 of the lowest paths, and a lower one may exist. Moves between sites and conformers are taken to be faster than the step. One calculator jumped between all these structures, which is the likely cause of any warning on its trajectory's energy.", "known_errors": ["Against 15 barriers of small molecules on Ru, Rh, Ir and NiAl, derived from measurements (three are those of functionals that match molecular beams, one of them RPBE), the mean absolute error was 0.41 eV (46% of the mean size) in rev-vdW-DF2, 0.50 (55%) in r²SCAN+rVV10, 0.35 (39%) in optB88-vdW and 0.16 (18%) in RPBE. On average rev-vdW-DF2 put the 7 from the gas 0.56 eV (77%) too low, the 5 splittings on the surface 0.29 eV (31%) too low and the 3 recombinations 0.28 eV (22%) too high. In rev-vdW-DF2, 29 differences between them of over 0.2 eV (0.87 on average) were 58% off, and 86% had the right sign. So rev-vdW-DF2 missed our pass mark (0.2 eV and 25%, with differences under 50% off and 85% right in sign). RPBE met it. Trends between faces are barely tested. No measured case had a halogen, a precursor or a large ligand, or was on Mo or a silicide.", "In all 26 whole reactions that were checked against tabulated enthalpies (of metal halides, carbonyls and RuO₄), all four methods put the way from the gaseous precursor to the film too far uphill, by a mean 1.6 to 1.9 eV a molecule (47% to 57% of the mean size). Their spread doesn't show this error, and how it's shared among the steps is unknown.", "A random 162 steps were searched again on PET-MAD alone, about three times as hard and from another seed. In rev-vdW-DF2 its top was over 0.1 eV lower (about 14% of a typical barrier) in 24, and that much higher in 11. Only 10 of the lower ones were converged saddles that lead to the products, and those were at most 0.5 eV lower.", "As a test of the program alone, VASP made r²SCAN+rVV10 single points on the same structures for 1099 steps of smaller fragments without spin. Its barriers differed from our DFT code's by a mean 0.004 eV (0.6% of their mean size), and by at most 0.03."], "outcome": "The top is a saddle that was converged on DFT's forces, with a negative curvature along its mode. DFT relaxations from its two sides gave the structures before and after it. Those could stop at 0.05 eV/Å, so either may be a shelf and no true minimum.", "top_above_the_reactants_eV": {"rev-vdW-DF2": 1.63, "r²SCAN+rVV10": 1.77, "optB88-vdW": 1.75, "RPBE": 1.64, "range": "0.14 eV, 8% of their mean size (0.14 eV without RPBE)"}, "reaction_energy_eV": {"rev-vdW-DF2": 0.36, "r²SCAN+rVV10": 0.34, "optB88-vdW": 0.52, "RPBE": 0.71, "range": "0.37 eV, 77% of their mean size (0.18 eV without RPBE)", "signs": "agree"}, "rates": {"about": "By transition-state theory, at kT/h over the highest in free energy of the top and the two sides, with no tunnelling, diffusion or count of equivalent paths. Where two fragments meet, a constant is per site, and is to be multiplied by both coverages. The adsorbate's atoms vibrate harmonically on a rigid slab, with imaginary modes and those under 50 cm⁻¹ raised to that, which understates the entropy of what is loosely bound.", "°C": [200, 300, 400], "forward": {"rev-vdW-DF2_zero_point_change_to_the_top_eV": -0.19, "rev-vdW-DF2_prefactor_over_the_top_at_300_°C_per_s": "1.6e+13", "log10_rate_constant_per_s": {"rev-vdW-DF2": [-2.3, 0.5, 2.5], "r²SCAN+rVV10": [-3.7, -0.6, 1.5], "optB88-vdW": [-3.5, -0.5, 1.6], "RPBE": [-2.4, 0.4, 2.4], "range": [1.4, 1.1, 1.0], "range_without_RPBE": [1.4, 1.1, 1.0]}}, "backward": {"rev-vdW-DF2_zero_point_change_to_the_top_eV": -0.1, "rev-vdW-DF2_prefactor_over_the_top_at_300_°C_per_s": "1.3e+13", "log10_rate_constant_per_s": {"rev-vdW-DF2": [0.6, 2.8, 4.4], "r²SCAN+rVV10": [-1.0, 1.5, 3.2], "optB88-vdW": [1.1, 3.2, 4.7], "RPBE": [4.2, 5.8, 6.9], "range": [5.2, 4.3, 3.7], "range_without_RPBE": [2.1, 1.7, 1.5]}}}, "in_rev-vdW-DF2": {"apart": {"Ru(dmpd)*": "Ru to 5 Ru; C to 2 Ru; H to 1 Ru; C to 1 Ru (×3)", "O*": "O to 3 Ru", "Ru(CH3C(CH2)CC(CH2)CH3)*": "Ru to 4 Ru; C to 1 Ru (×3); C to 3 Ru; C to 2 Ru; H to 1 Ru", "OH*": "O to 3 Ru"}, "along_the_path": {"before": {"eV_against_the_top_on_the_structures_mesh": -0.93, "parting_C10–H11_Å": 1.1, "forming_H11–O20_Å": 2.39, "bonded": "Ru to 4 Ru; C to 3 Ru; H to 1 Ru; C to 1 Ru (×2); O to 3 Ru"}, "top": {"eV_against_the_top_on_the_structures_mesh": 0.0, "parting_C10–H11_Å": 1.37, "forming_H11–O20_Å": 1.33, "bonded": "Ru to 4 Ru; C to 3 Ru; H to 1 Ru; C to 1 Ru (×2); O to 2 Ru"}, "after": {"eV_against_the_top_on_the_structures_mesh": -0.65, "parting_C10–H11_Å": 2.29, "forming_H11–O20_Å": 0.98, "bonded": "Ru to 4 Ru; C to 2 Ru; C to 1 Ru (×2); O to 2 Ru"}}, "at_the_top": {"bonds_to_the_slab_Å": {"Ru1–Ru(s)": [2.44, 2.49, 2.56, 2.68], "C2–Ru(s)": [2.27, 2.3, 2.51], "H4–Ru(s)": [1.96], "C5–Ru(s)": [2.19], "C10–Ru(s)": [2.16], "O20–Ru(s)": [2.02, 2.05]}, "own_bonds_Å": {"C2–H4": 1.16, "C2–C5": 1.47, "C5–C6": 1.52, "Ru1–C10": 2.34, "C5–C10": 1.5, "C10–H11": 1.37, "Ru1–C12": 2.23, "C10–C12": 1.45, "Ru1–C13": 2.19, "C12–C13": 1.42, "C12–C16": 1.51}, "bader_charge_e": -1.04, "bader_charges_e": {"Ru1": 0.2, "C2": -0.3, "C5": -0.08, "C6": 0.02, "C10": -0.34, "C12": -0.07, "C13": -0.16, "C16": 0.03, "O20": -0.91}, "work_function_eV": {"clean": 5.2, "with_it": 4.03}, "d_band_centre_of_the_bonded_atoms_when_clean_eV": -1.38, "largest_move_of_a_slab_atom_Å": 0.15, "wavenumbers_cm-1": "1452i 74 98 107 127 141 158 173 195 204 218 231 250 291 308 330 346 376 429 449 489 530 566 586 627 685 799 835 853 917 942 976 986 994 1016 1034 1069 1158 1210 1238 1290 1327 1337 1345 1354 1407 1418 1428 1434 1446 2344 2880 2892 2927 2933 2994 2996 3000 3030 3087", "structure_Å": "Ru1 0.00 0.00 1.54; C2 -3.20 1.39 1.63; H3 -3.94 2.11 2.04; H4 -2.15 1.78 1.93; C5 -3.38 -0.03 1.95; C6 -4.56 -0.46 2.80; H7 -5.47 0.10 2.53; H8 -4.76 -1.53 2.69; H9 -4.35 -0.26 3.87; C10 -2.12 -0.83 2.09; H11 -2.42 -2.14 1.83; C12 -1.25 -0.72 3.24; C13 -0.01 -1.41 3.22; H14 0.68 -1.27 4.05; H15 0.08 -2.36 2.68; C16 -1.59 0.17 4.41; H17 -0.68 0.53 4.90; H18 -2.21 1.03 4.12; H19 -2.16 -0.41 5.15; O20 -2.97 -3.29 1.45; Ru(s) 1.02 1.54 -0.23; Ru(s) 1.03 -1.25 -0.29; Ru(s) -1.54 -1.26 0.05; Ru(s) -1.56 1.62 0.08; Ru(s) -3.86 2.89 -0.27; Ru(s) -3.83 0.14 -0.19; Ru(s) -3.84 -2.61 -0.26; Ru(s) -1.62 -3.91 0.04"}}, "run_times": ["a search for a fragment's poses with the learned potential PET-MAD (75 atoms): 625 s on 16 vCPUs (Intel Xeon).", "a search for a step's saddles with the learned potential PET-MAD (76 atoms): 928 s on 16 vCPUs (AMD EPYC).", "rev-vdW-DF2 search for a saddle and its ends in our DFT code, with the learned potential PET-MAD choosing the steps, 2 runs (76 atoms): 641 to 841 s each on 16 vCPUs (AMD EPYC, Intel Xeon).", "rev-vdW-DF2 relaxation of a slab in our DFT code (56 atoms): 27 s on 16 vCPUs (AMD EPYC).", "rev-vdW-DF2 single point on a slab in our DFT code, with a search for lower electronic states, 3 runs (56 to 76 atoms): 19 to 410 s each on 16 vCPUs (AMD EPYC).", "r²SCAN+rVV10 single point on a slab in our DFT code, with a search for lower electronic states, 2 runs (56 to 76 atoms): 107 to 1,104 s each on 16 vCPUs (AMD EPYC, Intel Xeon).", "optB88-vdW single point on a slab in our DFT code, with a search for lower electronic states, 2 runs (56 to 76 atoms): 68 to 77 s each on 16 vCPUs (Intel Xeon).", "RPBE single point on a slab in our DFT code, with a search for lower electronic states, 2 runs (56 to 76 atoms): 29 to 59 s each on 16 vCPUs (AMD EPYC, Intel Xeon).", "searches for saddles and their ends with a learned potential, and not DFT (76 atoms): 16 s on one shared H100.", "rev-vdW-DF2 force constants of an adsorbate by finite differences in our DFT code, 4 runs (76 atoms): 402 to 847 s each on 16 vCPUs (AMD EPYC, Intel Xeon)."]}